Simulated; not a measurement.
{"title": "HF breaking the Si–N back bond (to *NH) of (*N)₂(*NH)Si(CF₃), with H₂O as the proton's relay, on β-Si₃N₄(0001) with 6.0 NH₂ and 6.0 NH per nm²", "sort": "cleavage of a back bond", "process": "chemical etching, by neutral molecules or atoms in a vacuum, with no ions, light or solvent", "equation": "(*N)₂(*NH)Si(CF₃) + HF(g) + H₂O(g) → (*N)₂SiF(CF₃) + *NH₂ + H₂O(g)", "notation": "A star marks an atom that is bound to the rest of the solid, a dot a dangling bond, and (g) one molecule or atom in the gas.", "surface": "β-Si₃N₄(0001) with 6.0 NH₂ and 6.0 NH per nm². On the reacting Si atom, CF₃ took the place of NH₂.", "molecules": ["HF, hydrogen fluoride", "H₂O, water"], "series": [{"series": "A molecule breaks one of a surface atom's bonds (the etchant: HF; the surface: β-Si₃N₄(0001) with 6.0 NH₂ and 6.0 NH per nm²; the site: 1; the bond: to *NH (a back bond); the atom's end groups: (CF₃); the atom's bonds to the solid: 3)", "what_changes": "the proton's relay", "here": "H₂O"}, {"series": "A molecule breaks one of a surface atom's bonds (the etchant: HF; the proton's relay: H₂O; the surface: β-Si₃N₄(0001) with 6.0 NH₂ and 6.0 NH per nm²; the site: 1; the bond: to *NH (a back bond); the atom's bonds to the solid: 3)", "what_changes": "the atom's end groups", "here": "(CF₃)"}, {"series": "A molecule breaks one of a surface atom's bonds (the etchant: HF; the proton's relay: H₂O; the atom's end groups: (CF₃); the atom's bonds to the solid: 3; the kind of bond: one to the solid)", "what_changes": "the surface and its site", "here": "β-Si₃N₄(0001) with 6.0 NH₂ and 6.0 NH per nm²; site 1; (*N)₂(*NH)Si(CF₃); bond to *NH (a back bond)"}], "method": {"slab": "The slab was cut from the bulk crystal, with five atomic planes. Its lowest layers are held at the bulk's places, and their cut bonds are capped with H. Its top was annealed with the learned potential PET-MAD-S 1.6, and r²SCAN+rVV10 then chose among several forms. For this record DFT relaxed all but the 60 held atoms of the slab's 160 (Si₄₅CH₄₃N₆₈F₃), in a periodic cell of 13.16 by 13.16 Å at 120° (1.50 nm²) that is 25 Å high. The cell's sides and the held atoms' places were set beforehand, with our DFT code, another plane-wave PAW code.", "dft": "Plane-wave PAW DFT in VASP 6.6.1, with a cutoff of 500 eV, the Γ point alone, Gaussian smearing of 0.01 eV and a dipole correction. Each gas is one molecule in a box, at the same cutoff. The PAW datasets are VASP's C_GW_new, F_GW_new, H_GW, N_GW_new, O_GW_new and Si, whose projectors are applied in real space on slabs. Structures were converged on r²SCAN+rVV10's own forces, to 0.03 eV/Å unless a doubt says otherwise, by our optimiser, in which a learned potential only chooses the next point. Each energy is then a single point from a fresh start, with its total moment held at a whole number. Where a closed shell on a slab had orbitals that polarise easily, or a narrow gap, a start with opposed moments was tried too, and a triplet if that won, if the gap was narrow or, in r²SCAN+rVV10, if one atom had filled and empty levels close together. A molecule with a small gap was tried at other total moments. Other methods began from r²SCAN+rVV10's moments, and on a slab kept an open shell's total. The lowest state is given, and that search can miss a lower one. The values in HSE06-D3(BJ), rev-vdW-DF2 and RPBE are such single points on r²SCAN+rVV10's structures, and not those methods' own minima or saddles. RPBE has no dispersion term, so can put a state that dispersion binds, as it does a large adsorbed molecule, far too high. The values on a finer k-mesh are single points on the same structures. Short launches in RPBE start each run, seed its spins, and print the charges of r²SCAN+rVV10's orbitals, which they then hold still. Their energies and forces, of which VASP can warn, aren't used. HSE06's exact exchange is on VASP's coarser grid (PRECFOCK = Fast), which by an estimate puts about 1% of such cases off by 0.02 to 0.05 eV, or over 10% of a small value.", "search": "Paths were searched with the potential PET-MAD (PET-MAD-S 1.6, learned from r²SCAN without spin), with D3(BJ) added. From 1 choice of reacting atoms it relaxed 178 poses with the bonds half made, tried to climb from 11 of them to saddles, and drove the bonds from 42 other starts, and found 2 paths, repeats included. 4 of the lowest paths were then tried in DFT. The record gives one that runs downhill from the gas if there is one, and otherwise the lowest, preferring those without side reactions. Each saddle has a negative curvature in DFT, and was followed down on both sides. A lower path, or another reaction altogether, may exist. Any barrier between the gas and the path's start wasn't searched for in DFT. Beside those counts, a second search from 26 new starts, with another learned potential, offered DFT two further paths. The lowest product was also sought by a second search, from new starts. Adsorbed forms were then sought again, by 356 relaxations on PET-MAD, this time also keeping those in which a proton passes to a base. Some began on the nearby NH₂ groups, which was only tried for hydrogen halides. DFT relaxed 6 of the new forms, which gave the adsorbed complex.", "clusters": "A value “on a cluster” is the slab's in HSE06-D3(BJ), plus the named method's less HSE06-D3(BJ)'s on CH26FN7OSi5, which is cut from each structure around the reacting atoms, with H on its 17 cut bonds. A gas is its own cluster. Those runs are PySCF's, all-electron and scalar-relativistic (X2C), with density fitting and no counterpoise correction. The functionals are in x2c-TZVPPall with added diffuse functions, and the VV10 and rVV10 terms are evaluated on densities that were converged without them. Whatever the cluster leaves out, such as most of a molecule's binding by dispersion, stays the hybrid's. As a test of the cut, the change from r²SCAN+rVV10 to HSE06-D3(BJ) in the barrier differs by 0.03 eV between cluster and slab, or 1% of that value. In six steps of deposition, ωB97M-V's values on a cluster lay a mean 0.07 eV (6%) from its values on the whole slab in our DFT code, mostly binding more, and 0.19 eV (25%) for one adsorption.", "zero_point_terms": "They are harmonic, from the vibrations of 12 atoms at and around the reacting bonds, with all the others held. DFT's are from central differences of 0.03 Å, which soften the turning of an X–H, so that a free H₂'s or HF's reads up to about 200i cm⁻¹. "}, "known_errors": ["Where 17 saddles from the same search were set against experiments, mostly for small molecules on silicon and metals, r²SCAN+rVV10's energy from the gas was off by 0.38 eV on average (70% of their mean size), and too low in 16. Against seven measured activation energies of eliminations from silanes, halodisilanes and germanes in the gas, r²SCAN+rVV10 with zero-point terms was off by 0.18 eV on average (8%), and missed our mark on the changes between like reactions (0.28 eV off, or about 100% of their mean size). On those molecules ωB97M-V (7%) and CCSD(T) (5%) met our marks. The highest step of one atom's removal didn't predict the measured activation energies of eight whole etches of Si and SiO₂, and missed our mark. Three of those, all by halogens or their atoms, had a stage for which no path to a stable product was found, and the other five were off by 0.8 eV on average (about 80%). These checks, and any counts of repeated searches, are from calculations in our DFT code, another code. The quickest 26 of 28 steps that were searched afresh in both codes had the same sort of outcome, though in one a search found only a part of the path. Their r²SCAN+rVV10 barriers and other energies differed by a mean 0.018 eV (under 2%), and by at most 0.05 eV but for two reaction energies (0.13 and 0.28 eV), whose searches probably found different products. The other 2 weren't compared.", "In a random 44 steps with a whole barrier, a harder search from another seed moved that by a mean 0.04 eV (3%), and lowered no highest saddle by over 0.05 eV, but in two it found only a barrier 0.3 or 0.5 eV (5 or 48%) higher. Of eight with a partial or stray path, it lowered one by 1.05 eV (75% of those barriers' mean). Of 11 with no barrier, it gave a saddle in one. ", "Energies are electronic ones, extrapolated to no smearing, with no zero-point, thermal or entropy terms and no spin–orbit coupling. They hold for this slab and coverage, and the slab's size wasn't varied for this case.", "A lower adsorbed form may still lie nearby. "], "doubts": ["The crystal's own narrow channels run straight through the slab, to its held back.", "Some of these results are doubtful; see the notes after them."], "reacting_bonds": {"mechanism_searched": "The reacting Si atom gains F, and the N atom from which it parts gains H. The proton goes by way of H₂O, which takes it and gives up one of its own.", "site_and_mechanism": "by a relay", "bonds_to_form": ["Si85–F161", "O163–H162", "N99–H164"], "bonds_to_break": ["F161–H162", "O163–H164", "Si85–N99"]}, "outcome": "Three saddles were found on the path. The step's largest rise is from the adsorbed complex to the products apart. Its path passes a lower adduct in which the bond stays as a dative one (intermediate 4, 0.96 eV below the product in r²SCAN+rVV10 with the relay still bound, and perhaps far less without it), and like steps that are written as additions stop at that adduct.", "values": [{"quantity": "barrier", "definition": "The energy of saddle 3 less that of the adsorbed complex. It's the path's largest rise from a minimum to a later saddle. The path itself starts 0.34 eV above the latter, and no barrier between those two was calculated. Each method takes its own largest such value, among the sound states that it calculated, so in ωB97M-V on a cluster it's from the adsorbed complex to saddle 1.", "eV": {"r²SCAN+rVV10": 2.27, "HSE06-D3(BJ)": 2.36, "rev-vdW-DF2": 2.3, "RPBE": 2.45, "ωB97M-V on a cluster": 2.38, "r²SCAN+rVV10 on a finer k-mesh": 2.27}, "agreement": "The slab's 3 methods with dispersion span 0.09 eV, or 4% of r²SCAN+rVV10's value.", "zero_point_term_to_add_eV": {"r²SCAN+rVV10": 0.01}}, {"quantity": "saddle's energy from the gas", "definition": "The energy of saddle 3 less that of the reactants apart. It's negative where the saddle lies below the gas's level. Each method takes its own largest such value, among the sound states that it calculated, so in ωB97M-V on a cluster it's from the reactants apart to saddle 1.", "eV": {"r²SCAN+rVV10": 0.79, "HSE06-D3(BJ)": 1.02, "rev-vdW-DF2": 0.91, "RPBE": 1.72, "ωB97M-V on a cluster": 1.13, "r²SCAN+rVV10 on a finer k-mesh": 0.79}, "agreement": "The slab's 3 methods with dispersion agree on the sign, and span 0.23 eV, or 29% of r²SCAN+rVV10's value. RPBE, without dispersion, has the same sign as r²SCAN+rVV10.", "zero_point_term_to_add_eV": {"r²SCAN+rVV10": 0.19}}, {"quantity": "reverse barrier", "definition": "The energy of saddle 1 less that of intermediate 2. It's the largest such rise on the way back from the path's end.", "eV": {"r²SCAN+rVV10": 1.29, "HSE06-D3(BJ)": 1.28, "rev-vdW-DF2": 1.19, "RPBE": 1.24, "ωB97M-V on a cluster": 1.33, "r²SCAN+rVV10 on a finer k-mesh": 1.29}, "agreement": "The slab's 3 methods with dispersion span 0.10 eV, or 8% of r²SCAN+rVV10's value.", "zero_point_term_to_add_eV": {"r²SCAN+rVV10": -0.09}}, {"quantity": "largest rise", "definition": "Each method's own largest rise from one state to a later one, between the reactants and the products, among the states that it calculated. In r²SCAN+rVV10 it's from the adsorbed complex to the products apart.", "eV": {"r²SCAN+rVV10": 2.68, "HSE06-D3(BJ)": 2.68, "rev-vdW-DF2": 2.63, "RPBE": 2.45, "ωB97M-V on a cluster": 2.56, "r²SCAN+rVV10 on a finer k-mesh": 2.68}, "agreement": "The slab's 3 methods with dispersion span 0.05 eV, or 2% of r²SCAN+rVV10's value.", "zero_point_term_to_add_eV": {"r²SCAN+rVV10": -0.06}}, {"quantity": "adsorption energy", "definition": "The energy of the adsorbed complex less that of the reactants apart. It's negative where the gas binds, and includes a proton's move to a base. Only places near the reacting sites were searched.", "eV": {"r²SCAN+rVV10": -1.48, "HSE06-D3(BJ)": -1.34, "rev-vdW-DF2": -1.4, "RPBE": -0.73, "ωB97M-V on a cluster": -1.25, "r²SCAN+rVV10 on a finer k-mesh": -1.48}, "agreement": "The slab's 3 methods with dispersion agree on the sign, and span 0.14 eV, or 9% of r²SCAN+rVV10's value. RPBE, without dispersion, has the same sign as r²SCAN+rVV10.", "zero_point_term_to_add_eV": {"r²SCAN+rVV10": 0.17}}, {"quantity": "reaction energy", "definition": "The energy of the products apart less that of the reactants apart. It's negative where the step releases energy. The surface after was relaxed from this path's end, and may not be in its lowest form.", "eV": {"r²SCAN+rVV10": 1.2, "HSE06-D3(BJ)": 1.34, "rev-vdW-DF2": 1.24, "RPBE": 1.68, "ωB97M-V on a cluster": 1.31, "r²SCAN+rVV10 on a finer k-mesh": 1.2}, "agreement": "The slab's 3 methods with dispersion agree on the sign, and span 0.14 eV, or 12% of r²SCAN+rVV10's value. RPBE, without dispersion, has the same sign as r²SCAN+rVV10.", "zero_point_term_to_add_eV": {"r²SCAN+rVV10": 0.11}}, {"quantity": "reaction energy before anything leaves", "definition": "The energy of the path's end less that of the reactants apart.", "eV": {"r²SCAN+rVV10": 0.75, "HSE06-D3(BJ)": 0.97, "rev-vdW-DF2": 0.86, "RPBE": 1.64, "ωB97M-V on a cluster": 0.94, "r²SCAN+rVV10 on a finer k-mesh": 0.75}, "agreement": "The slab's 3 methods with dispersion agree on the sign, and span 0.22 eV, or 29% of r²SCAN+rVV10's value. RPBE, without dispersion, has the same sign as r²SCAN+rVV10.", "zero_point_term_to_add_eV": {"r²SCAN+rVV10": 0.2}}, {"quantity": "desorption energy of what leaves", "definition": "The energy of the products apart less that of the path's end. It includes the surface's relaxation afterwards, and no barrier to it was searched for.", "eV": {"r²SCAN+rVV10": 0.45, "HSE06-D3(BJ)": 0.37, "rev-vdW-DF2": 0.38, "RPBE": 0.04, "ωB97M-V on a cluster": 0.37, "r²SCAN+rVV10 on a finer k-mesh": 0.45}, "agreement": "The slab's 3 methods with dispersion agree on the sign, and span 0.08 eV, or 18% of r²SCAN+rVV10's value. RPBE, without dispersion, has the same sign as r²SCAN+rVV10.", "zero_point_term_to_add_eV": {"r²SCAN+rVV10": -0.09}}], "rate_constants": {"about": "log₁₀ of rates in s⁻¹ over one saddle at one site, by harmonic transition-state theory. Each takes its method's energies, and r²SCAN+rVV10's quantum vibrations of the atoms that the zero-point terms cover, with those under 50 cm⁻¹ raised to that. The spread is that of the methods with dispersion. It isn't the whole error, since tunnelling, other paths, anharmonic motion and the other atoms' entropy are left out. None is given where a barrier is too low for the theory, or from a molecule that the method binds by under 3kT. They haven't been checked against measurements, and aren't rates of growth or etching.", "tables": [{"of": "Backwards from intermediate 2 over saddle 1. The molecule can desorb instead, so this doesn't rank gases by how readily they react.", "rates": [{"celsius": 25, "log10_per_second": {"r²SCAN+rVV10": -7.8, "HSE06-D3(BJ)": -7.6, "rev-vdW-DF2": -6.1, "RPBE": -6.9, "ωB97M-V on a cluster": -8.5}, "spread_in_decades": 2.4}, {"celsius": 250, "log10_per_second": {"r²SCAN+rVV10": 0.9, "HSE06-D3(BJ)": 1.0, "rev-vdW-DF2": 1.9, "RPBE": 1.4, "ωB97M-V on a cluster": 0.5}, "spread_in_decades": 1.4}, {"celsius": 600, "log10_per_second": {"r²SCAN+rVV10": 5.6, "HSE06-D3(BJ)": 5.6, "rev-vdW-DF2": 6.2, "RPBE": 5.9, "ωB97M-V on a cluster": 5.3}, "spread_in_decades": 0.9}]}]}, "notes": ["In the adsorbed complex a proton is already shared or has passed to a base, and no other bond has changed. That is the lowest state found before the highest saddle.", "Where two minima follow each other on the path, the saddle between them wasn't located. They can differ in conformation or in bonding.", "A separate search over sites and conformers found no product of this equation alone that lies more than 0.05 eV below this path's."], "states": {"about": "All of these are r²SCAN+rVV10's, unless a key names another method. An atom's number is its place in the cell, and a bonded neighbour is any atom within about 1.3 times the sum of the covalent radii, which at a saddle can be a mere contact. Energies count from the surface before the step, with any arriving gas far away. An imaginary wavenumber is from DFT's curvature along a direction that the optimiser's model gave, so its size is roughly a lower limit. Stiff vibrations are the harmonic ones above 1300 cm⁻¹, of the atoms around the reacting bonds alone. A slab's gap and edges are those of the whole thin slab at its k-points, surface states and underside included, so they aren't the material's own. Where a molecule has no bound empty level, its LUMO is a state of its box. The dipole is the whole cell's, and is positive where its positive end is on top. Bader's charges are from VASP's smooth valence density, in basins that critic2 found, and in tests lay up to 0.23 e from those of our DFT code (about 6% of Si's, and 10% of H's). ", "in_order": [{"state": "the surface before the step", "is": "a minimum", "lengths_Å": {"Si85–N99": 1.7}, "stiff_vibrations_per_cm": [3380], "bonded_neighbours_Å": {"Si85": "N99 1.70, N94 1.71, N79 1.72, C157 1.97", "N99": "H132 1.02, Si85 1.70, Si72 1.71"}, "bader_charges_e": {"Si85": 3.03, "N99": -2.02}, "gap_eV": {"r²SCAN+rVV10": 4.0, "HSE06-D3(BJ)": 4.5}, "band_edges_from_the_vacuum_eV": {"r²SCAN+rVV10": {"highest_filled": -4.63, "lowest_empty": -0.63}, "HSE06-D3(BJ)": {"highest_filled": -5.23, "lowest_empty": -0.74}}, "dipole_e_Å": 0.43, "angles_deg": {"Si85–N99–Si72": 126}}, {"state": "the first arriving gas", "is": "a molecule of HF", "lengths_Å": {"F161–H162": 0.92}, "stiff_vibrations_per_cm": [4055], "bonded_neighbours_Å": {"F161": "H162 0.92", "H162": "F161 0.92"}, "bader_charges_e": {"F161": -0.77, "H162": 0.77}, "homo_lumo_gap_eV": {"r²SCAN+rVV10": 9.72, "HSE06-D3(BJ)": 10.73}}, {"state": "the second arriving gas", "is": "a molecule of H₂O", "lengths_Å": {"O163–H164": 0.96}, "stiff_vibrations_per_cm": [1629, 3778, 3882], "bonded_neighbours_Å": {"O163": "H164 0.96, H165 0.96", "H164": "O163 0.96"}, "bader_charges_e": {"O163": -1.25, "H164": 0.62}, "homo_lumo_gap_eV": {"r²SCAN+rVV10": 7.19, "HSE06-D3(BJ)": 7.95}}, {"state": "the adsorbed complex", "is": "a minimum off the path, the lowest that was found before the step's heavy atoms react, which may lie at another site", "energy_eV": -1.48, "lengths_Å": {"O163–H162": 2.69, "F161–H162": 1.39, "O163–H164": 1.0, "H162–N150": 1.11, "F161–H131": 1.82}, "stiff_vibrations_per_cm": [1333, 1417, 1672, 2002, 3150, 3364, 3840], "bonded_neighbours_Å": {"H131": "N98 1.02", "N150": "H153 1.02, H156 1.03, H162 1.11, Si93 1.81", "F161": "none", "H162": "N150 1.11", "O163": "H165 0.96, H164 1.00", "H164": "O163 1.00"}, "bader_charges_e": {"H131": 0.51, "N150": -1.62, "F161": -0.81, "H162": 0.6, "O163": -1.34, "H164": 0.69, "sum over the atoms from the gas": -0.24}, "gap_eV": {"r²SCAN+rVV10": 4.27, "HSE06-D3(BJ)": 4.79}, "dipole_e_Å": 0.16, "other_bonds_since_the_reactants": "N150–H162 formed"}, {"state": "the path's start", "is": "a minimum", "energy_eV": -1.13, "lengths_Å": {"Si85–F161": 6.47, "O163–H162": 1.56, "N99–H164": 2.9, "F161–H162": 0.96, "O163–H164": 0.99, "Si85–N99": 1.7}}, {"state": "saddle 1", "is": "a saddle", "energy_eV": 0.79, "lengths_Å": {"Si85–F161": 4.45, "O163–H162": 1.22, "N99–H164": 1.11, "F161–H162": 1.13, "O163–H164": 1.67, "Si85–N99": 1.82}, "angles_deg": {"H162–F161–Si85": 70, "N99–Si85–F161": 58, "F161–H162–O163": 174, "H164–O163–H162": 99, "O163–H164–N99": 145, "Si85–N99–H164": 128}, "imaginary_wavenumber_per_cm": 482, "stiff_vibrations_per_cm": [1366, 1425, 1588, 2393, 3226, 3712], "bonded_neighbours_Å": {"Si85": "N94 1.70, N79 1.71, N99 1.82, C157 1.95", "N99": "H132 1.03, H164 1.11, Si72 1.81, Si85 1.82", "F161": "H162 1.13", "H162": "F161 1.13, O163 1.22", "O163": "H165 0.97, H162 1.22", "H164": "N99 1.11"}, "bader_charges_e": {"Si85": 3.0, "N99": -1.86, "F161": -0.81, "H162": 0.69, "O163": -1.33, "H164": 0.56}, "gap_eV": {"r²SCAN+rVV10": 4.54, "HSE06-D3(BJ)": 5.02}, "dipole_e_Å": -0.59}, {"state": "intermediate 1", "is": "a minimum", "energy_eV": -0.2, "lengths_Å": {"Si85–F161": 3.54, "O163–H162": 1.09, "N99–H164": 1.11, "F161–H162": 1.3, "O163–H164": 3.11, "Si85–N99": 1.8}}, {"state": "intermediate 2", "is": "a minimum", "energy_eV": -0.5, "lengths_Å": {"Si85–F161": 3.36, "O163–H162": 1.01, "N99–H164": 1.03, "F161–H162": 1.5, "O163–H164": 4.48, "Si85–N99": 1.8}, "stiff_vibrations_per_cm": [1550, 1654, 1930, 3008, 3352, 3840], "bonded_neighbours_Å": {"Si85": "N94 1.68, N79 1.71, N99 1.80, C157 1.97", "N99": "H164 1.03, H132 1.13, Si85 1.80, Si72 1.83", "F161": "none", "H162": "O163 1.01", "O163": "H165 0.96, H162 1.01", "H164": "N99 1.03"}, "bader_charges_e": {"Si85": 3.0, "N99": -1.86, "F161": -0.8, "H162": 0.7, "O163": -1.35, "H164": 0.46}, "gap_eV": {"r²SCAN+rVV10": 4.41, "HSE06-D3(BJ)": 4.98}, "dipole_e_Å": -0.04}, {"state": "saddle 2", "is": "a saddle", "energy_eV": 0.38, "lengths_Å": {"Si85–F161": 2.14, "O163–H162": 0.99, "N99–H164": 1.03, "F161–H162": 1.77, "O163–H164": 4.59, "Si85–N99": 1.8}, "angles_deg": {"H162–F161–Si85": 141, "N99–Si85–F161": 73, "F161–H162–O163": 176, "H164–O163–H162": 42, "O163–H164–N99": 39, "Si85–N99–H164": 101}, "stiff_vibrations_per_cm": [1553, 1673, 3103, 3324, 3363, 3832], "bonded_neighbours_Å": {"Si85": "N94 1.70, N99 1.80, N79 1.83, C157 1.98, F161 2.14", "N99": "H164 1.03, H132 1.04, Si85 1.80, Si72 1.81", "F161": "Si85 2.14", "H162": "O163 0.99", "O163": "H165 0.96, H162 0.99", "H164": "N99 1.03"}, "bader_charges_e": {"Si85": 3.01, "N99": -1.83, "F161": -0.83, "H162": 0.68, "O163": -1.33, "H164": 0.48}, "gap_eV": {"r²SCAN+rVV10": 4.13, "HSE06-D3(BJ)": 4.66}, "dipole_e_Å": 0.24}, {"state": "intermediate 3", "is": "a minimum", "energy_eV": 0.2, "lengths_Å": {"Si85–F161": 1.78, "O163–H162": 1.01, "N99–H164": 1.03, "F161–H162": 2.68, "O163–H164": 4.06, "Si85–N99": 1.87}}, {"state": "intermediate 4", "is": "a minimum", "energy_eV": -0.21, "lengths_Å": {"Si85–F161": 1.72, "O163–H162": 0.99, "N99–H164": 1.06, "F161–H162": 4.44, "O163–H164": 2.94, "Si85–N99": 1.84}}, {"state": "saddle 3", "is": "a saddle", "energy_eV": 0.79, "lengths_Å": {"Si85–F161": 1.67, "O163–H162": 1.0, "N99–H164": 1.01, "F161–H162": 4.28, "O163–H164": 3.42, "Si85–N99": 2.65}, "angles_deg": {"H162–F161–Si85": 88, "N99–Si85–F161": 64, "F161–H162–O163": 105, "H164–O163–H162": 68, "O163–H164–N99": 74, "Si85–N99–H164": 71}, "stiff_vibrations_per_cm": [1576, 1671, 3042, 3541, 3605, 3819], "bonded_neighbours_Å": {"Si85": "F161 1.67, N94 1.74, N79 1.79, N100 2.25, C157 2.04", "N99": "H164 1.01, H132 1.01, Si72 1.70", "F161": "Si85 1.67", "H162": "O163 1.00", "O163": "H165 0.96, H162 1.00", "H164": "N99 1.01"}, "bader_charges_e": {"Si85": 3.02, "N99": -1.69, "F161": -0.86, "H162": 0.65, "O163": -1.33, "H164": 0.51}, "gap_eV": {"r²SCAN+rVV10": 4.03, "HSE06-D3(BJ)": 4.55}, "dipole_e_Å": 0.27, "other_bonds_since_the_reactants": "Si85–N100 formed"}, {"state": "the path's end", "is": "a minimum", "energy_eV": 0.75, "lengths_Å": {"Si85–F161": 1.67, "O163–H162": 1.01, "N99–H164": 1.01, "F161–H162": 4.26, "O163–H164": 3.48, "Si85–N99": 2.93}, "stiff_vibrations_per_cm": [1580, 1680, 2876, 3520, 3586, 3820], "bonded_neighbours_Å": {"Si85": "F161 1.67, N94 1.73, N79 1.81, N100 2.03, C157 2.04", "N99": "H164 1.01, H132 1.01, Si72 1.70", "F161": "Si85 1.67", "H162": "O163 1.01", "O163": "H165 0.96, H162 1.01", "H164": "N99 1.01"}, "bader_charges_e": {"Si85": 3.05, "N99": -1.71, "F161": -0.86, "H162": 0.65, "O163": -1.33, "H164": 0.52}, "gap_eV": {"r²SCAN+rVV10": 4.05, "HSE06-D3(BJ)": 4.57}, "dipole_e_Å": 0.24, "other_bonds_since_the_reactants": "Si85–N100 formed"}, {"state": "the surface after the step", "is": "a minimum", "lengths_Å": {"Si85–F161": 1.67, "N99–H164": 1.0, "Si85–N99": 2.86}, "stiff_vibrations_per_cm": [1578, 3481, 3605], "bonded_neighbours_Å": {"Si85": "F161 1.67, N94 1.73, N79 1.82, N100 2.01, C157 2.06", "N99": "H164 1.00, H132 1.01, Si72 1.67", "F161": "Si85 1.67", "H164": "N99 1.00"}, "bader_charges_e": {"Si85": 3.06, "N99": -1.75, "F161": -0.86, "H164": 0.52}, "gap_eV": {"r²SCAN+rVV10": 3.99, "HSE06-D3(BJ)": 4.49}, "band_edges_from_the_vacuum_eV": {"r²SCAN+rVV10": {"highest_filled": -4.76, "lowest_empty": -0.77}, "HSE06-D3(BJ)": {"highest_filled": -5.38, "lowest_empty": -0.88}}, "dipole_e_Å": 0.32, "other_bonds_since_the_reactants": "Si85–N100 formed"}, {"state": "the leaving gas", "is": "a molecule of H₂O", "lengths_Å": {"O163–H162": 0.96}, "stiff_vibrations_per_cm": [1636, 3784, 3888], "bonded_neighbours_Å": {"H162": "O163 0.96", "O163": "H162 0.96, H165 0.96"}, "bader_charges_e": {"H162": 0.62, "O163": -1.24}, "homo_lumo_gap_eV": {"r²SCAN+rVV10": 7.2, "HSE06-D3(BJ)": 7.96}}]}, "structures": {"about": "Positions in Å of the reacting groups and the atoms that hold them, with the vacuum along +z. The minima and saddles are r²SCAN+rVV10's. The slab is periodic in its plane, so two bonded atoms may be printed a cell apart.", "the path's start": "Si72 -1.17 2.41 11.55; N79 1.97 1.37 11.55; Si85 1.54 2.23 12.97; N94 2.20 3.80 13.15; N99 -0.15 2.39 12.93; N100 4.56 2.45 12.92; H132 -0.52 3.00 13.65; C157 1.84 1.42 14.73; F161 -2.41 4.25 17.67; H162 -2.31 4.02 16.75; O163 -2.13 3.76 15.22; H164 -1.26 4.16 14.95; H165 -2.13 2.81 14.95", "saddle 1": "Si72 -1.24 2.41 11.52; N79 1.90 1.37 11.58; Si85 1.54 2.25 13.01; N94 2.17 3.82 13.13; N99 -0.25 2.59 13.03; N100 4.53 2.45 12.92; H132 -0.25 3.62 13.09; C157 1.82 1.41 14.75; F161 -0.50 3.88 16.61; H162 -1.25 3.72 15.79; O163 -1.97 3.51 14.82; H164 -0.92 2.59 13.90; H165 -2.42 2.70 15.08", "saddle 2": "Si72 -1.22 2.36 11.47; N79 2.03 1.43 11.61; Si85 1.58 2.23 13.18; N94 2.16 3.83 13.13; N99 -0.13 1.83 12.82; N100 4.60 2.51 12.92; H132 -0.72 1.83 13.68; C157 2.34 1.32 14.77; F161 0.42 2.84 14.87; H162 -1.21 3.37 15.32; O163 -2.13 3.60 15.59; H164 -0.06 0.84 12.56; H165 -2.06 3.81 16.52", "saddle 3": "Si72 -1.23 2.45 11.52; N79 2.05 1.37 11.61; Si85 2.20 2.03 13.27; N94 2.25 3.76 13.24; N99 -0.35 2.66 12.97; N100 4.39 2.38 12.89; H132 -0.85 3.31 13.56; C157 2.95 1.70 15.13; F161 1.11 0.97 13.96; H162 -1.22 4.37 15.14; O163 -2.11 3.99 15.40; H164 -0.28 1.81 13.50; H165 -2.04 3.83 16.35", "the path's end": "Si72 -1.23 2.45 11.53; N79 2.09 1.38 11.61; Si85 2.39 2.02 13.28; N94 2.26 3.75 13.25; N99 -0.43 2.75 13.00; N100 4.35 2.36 12.89; H132 -1.10 3.16 13.63; C157 3.05 1.68 15.18; F161 1.19 1.07 13.95; H162 -1.17 4.42 15.11; O163 -2.07 4.04 15.36; H164 -0.05 1.94 13.47; H165 -2.01 3.87 16.31"}, "notes_on_the_results": {"doubts": ["Another proposed path, which might be lower, came to nothing in DFT. It reacted in another way first."]}, "run_times": ["relaxations with the learned potential PET-MAD and D3(BJ) (160 atoms): 101 s on 8 vCPUs (AMD EPYC).", "search for the lowest product with the learned potential PET-MAD and D3(BJ), 2 runs (162 to 165 atoms): 696 to 1,026 s each on 16 vCPUs (AMD EPYC).", "search for the step's paths with the learned potential PET-MAD and D3(BJ) (165 atoms): 26,800 s on 16 vCPUs (AMD EPYC).", "starts for a second search with the learned potential PET-MAD and D3(BJ) (165 atoms): 605 s on 8 vCPUs (AMD EPYC).", "searches for saddles and their ends with a learned potential, and not DFT (165 atoms): 184 s on one shared H100.", "single points on a second search's paths with the learned potential PET-MAD and D3(BJ) (165 atoms): 674 s on 4 vCPUs (AMD EPYC).", "first guesses at the step's saddles with the learned potential PET-MAD and D3(BJ) (162 atoms): 877 s on 16 vCPUs (AMD EPYC).", "relaxations with a learned potential, and not DFT (162 atoms): 57 s on one shared H100.", "checks of the proposed structures with the learned potential PET-MAD and D3(BJ) (162 atoms): 32 s on 8 vCPUs (AMD EPYC).", "search for adsorbed complexes with the learned potential PET-MAD and D3(BJ), 3 runs (165 atoms): 1,178 to 1,248 s each on 16 vCPUs (AMD EPYC, Intel Xeon).", "single points of a molecule or a capped cluster in HSE06-D3(BJ), ωB97M-V, r²SCAN+rVV10, in a triple-zeta basis, in PySCF, 8 runs (36 to 41 atoms): 336 to 508 s each on 16 vCPUs (AMD EPYC).", "single points of a molecule or a capped cluster in HSE06-D3(BJ), ωB97M-V, r²SCAN+rVV10, in a triple-zeta basis, in PySCF, 3 runs (2 to 3 atoms): 8 to 12 s each on 8 vCPUs (AMD EPYC, Intel Xeon)."]}